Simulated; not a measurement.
{"material": "Pnma Ni₂Si(001) on I4/mcm Cr₅B₃(101)", "family": "joints between two conductors", "design": {"substrate": "Cr5B3", "film": "Ni2Si", "fit": 1}, "method": "One abrupt interface between two stoichiometric slabs in vacuum, at 0 K, with the film strained to the substrate. Indices are on the axes of each space group's standard setting. Each crystal was relaxed beforehand in r²SCAN+rVV10 in VASP. The learned potential PET-MAD ranked its faces and endings, and with D3 chose the arrangement, and but for magnetic metals and some other magnets set the film's thinning and inner displacements and each slab's far face, which DFT holds as they are. r²SCAN+rVV10 in our DFT code (PAW, 480 eV, dipole correction) relaxed up to 6 Å on each side of the interface, and the same atoms of each slab alone, for up to three pairs of endings. The values are those of the pair with the highest work of separation less the cost of its two cuts, which is the potential's less what the bare slabs gain in DFT.", "check_against_measurements": {"summary": "The works were compared with published values for 30 pairs. The 6 pairs of solid elements, whose values rest on estimated surface energies, were 0.27 J/m² off (root mean square), but the 24 of a metal on a carbide, nitride or boride, mostly measured as liquid drops and then raised by 28% (the median by which the solid metals' calculated surface energies exceed their liquids' measured surface tensions), were 1.3 J/m² too high on average, and their differences hardly beat predicting none (1.15 against 1.26 J/m²). The work functions of 41 faces, nearly all of elements, were 0.31 eV off, and 0.11 eV too low on average. Works between other compounds, and the distance, are unchecked. About a fifth of the library was added after this comparison: most of its magnets, ordered alloys and semimetals, every crystal of over 24 atoms, and those with Pr, Nd or a noble gas.", "properties": {"work of separation": {"bar": "missed, with an error in a change of 1.18 J/m², against a bar of 0.45 and 1.44 for predicting no change", "least_change_taken_as_resolved": "1.45 J/m²"}, "contact potential": {"bar": "missed, with an error in a change of 0.41 eV, against a bar of 0.30 and 0.82 for predicting no change", "least_change_taken_as_resolved": "0.45 eV"}}}, "warnings": ["Nothing tests how far the two crystals would react in time, or whether this interface could be grown. Other faces, endings or oxygen contents can give very different values."], "caution": "Some of these results are doubtful; see the notes after them.", "substrate": {"formula": "Cr5B3", "space_group": "I4/mcm", "lattice_lengths_A": [5.404, 5.404, 9.836], "face": "(101)", "cells_in_the_ending": 1, "outer_planes_before_relaxing": "B, Cr₃ at 0.6 Å, B at 1.1 Å, Cr at 1.4 Å", "on_the_relaxed_bare_face": "each element's outermost atom lies at a depth of 0.0 Å for B and 0.6 Å for Cr", "bare_work_function_eV": 4.9}, "film": {"formula": "Ni2Si", "space_group": "Pnma", "lattice_lengths_A": [4.913, 3.698, 6.996], "face": "(001)", "cells_in_the_ending": 1, "outer_planes_before_relaxing": "Ni, Si at 0.4 Å, Ni at 1.0 Å, Ni at 1.6 Å", "on_the_relaxed_bare_face": "each element's outermost atom lies at a depth of 0.0 Å for Ni and 0.2 Å for Si", "note": "The lattice lengths are the unstrained crystal's, and the bare levels the strained film's.", "bare_work_function_eV": 4.6}, "fit": "5 cells of Ni₂Si(001) on 3 of Cr₅B₃(101), with [110] along [11-1], in 91.0 Å² and 240 atoms; the film is strained by +1.9% and −1.7% in the plane and +0.0% along its normal", "values": {"work_of_separation_J_per_m2": 5.02, "shortest_distance_across_A": 1.99, "contact_potential_eV": -0.29}, "standard_errors": {"work_of_separation_J_per_m2": 0.02, "contact_potential_eV": 0.05, "shortest_distance_across_A": 0.03}, "definitions": {"work_of_separation_J_per_m2": "The energy to part the interface into two relaxed slabs, with the film still strained.", "shortest_distance_across_A": "The shortest distance between an atom of the substrate and one of the film.", "contact_potential_eV": "The film's work function less the substrate's, on the bare faces that join.", "standard_errors": "Rough allowances for tied endings, a field in a slab, charge in r²SCAN's bands or a semimetal's gap on the k-mesh. They aren't statistical, and leave out the method's own error."}, "search": ["the learned potential PET-MAD, with D3's dispersion, relaxed 126 placings of 9 pairs of endings, and has a work of separation of 5.34 J/m² for this one", "Cr₅B₃ ends, before relaxing and in one cell of its face, in B, Cr₃ at 0.6 Å, B at 1.1 Å, Cr at 1.4 Å", "Ni₂Si ends, before relaxing and in one cell of its face, in Ni, Si at 0.4 Å, Ni at 1.0 Å, Ni at 1.6 Å"], "other_endings": ["in the same DFT with Ni₂Si ending in Ni, Si at 0.6 Å, Ni at 1.0 Å, Ni at 1.9 Å, which ranks 0.04 J/m² behind: contact potential −0.19 eV and work of separation 4.99 J/m², with a bare work function of 4.71 eV for Ni₂Si and Ni–B nearest across (its joined cell's furthest atom, of B, moved 2.17 Å; less sure, for a rearranged joined cell, a rearranged bare slab and the start of a reaction or of mixing)", "in the same DFT with Cr₅B₃ ending in Cr, B at 0.3 Å, Cr₃ at 0.9 Å, B at 1.4 Å and Ni₂Si ending in Ni, Si at 0.6 Å, Ni at 1.0 Å, Ni at 1.9 Å, which ranks 0.26 J/m² behind: contact potential +0.18 eV and work of separation 4.76 J/m², with a bare work function of 4.53 eV for Cr₅B₃, a bare work function of 4.71 eV for Ni₂Si and Ni–B nearest across (its joined cell's furthest atom, of Si, moved 1.01 Å)", "another pair of endings ties with the first, in this ranking or in the potential's alone, so its values could have come first"], "bonding": "shortest distance across 1.99 Å (Ni–B, the film's atom first); contacts within 1.17 times their covalent radii and 0.7 Å of both atoms' shortest: Ni–B 17.6 per nm² at 1.99–2.42 Å, Si–Cr 13.2 per nm² at 2.26–2.61 Å, Ni–Cr 24.2 per nm² at 2.42–2.94 Å", "structure": {"cell_A": [[-2.702, 5.611, 0.0], [-13.511, -5.611, 0.0], [0.0, 0.0, 38.4]], "symbols": "Cr B Cr B Cr Cr Cr B Cr B Cr B Cr Cr Cr B Cr B Cr B Cr Cr Cr B Cr B Cr B Cr Cr Cr B Cr B Cr B Cr Cr Cr B Cr B Cr B Cr Cr Cr B Cr B Cr B Cr Cr Cr B Cr B Cr B Cr Cr Cr B Cr B Cr B Cr Cr Cr B Cr B Cr B Cr Cr Cr B Cr B Cr B Cr Cr Cr B Cr B Cr B Cr Cr Cr B Cr B Cr B Cr Cr Cr B Cr B Cr B Cr Cr Cr B Cr B Cr B Cr Cr Cr B Ni Si Ni Ni Si Ni Ni Si Ni Ni Si Ni Ni Si Ni Ni Si Ni Ni Si Ni Ni Si Ni Ni Si Ni Ni Si Ni Ni Si Ni Ni Si Ni Ni Si Ni Ni Si Ni Ni Si Ni Ni Si Ni Ni Si Ni Ni Si Ni Ni Si Ni Ni Si Ni Ni Si Ni Ni Si Ni Ni Si Ni Ni Si Ni Ni Si Ni Ni Si Ni Ni Si Ni Ni Si Ni Ni Si Ni Ni Si Ni Ni Si Ni Ni Si Ni Ni Si Ni Ni Si Ni Ni Si Ni Ni Si Ni Ni Si Ni Ni Si Ni Ni Si Ni Ni Si Ni", "substrate_atoms": 120, "positions_from_the_learned_potential_A": [[-9.81, 1.42, 6.69], [-8.1, 2.55, 7.03], [-4.35, 3.88, 7.29], [-6.01, 0.14, 7.41], [-4.51, -1.29, 7.91], [-8.1, 0.49, 7.88], [-6.3, 2.15, 8.14], [-10.16, 0.72, 8.57], [-9.07, 2.61, 8.95], [-5.43, 3.93, 9.18], [-0.92, -0.38, 9.52], [-7.48, 1.41, 9.8], [-9.03, 0.01, 10.24], [-5.41, 1.72, 10.39], [-7.19, 3.43, 10.5], [-8.75, 2.02, 10.95], [-4.48, 3.84, 11.24], [-5.4, -0.44, 11.55], [-7.18, 0.89, 11.88], [-6.04, 2.7, 12.18], [-9.88, 1.3, 12.62], [-8.11, 3.01, 12.74], [-3.63, -0.9, 12.86], [-4.77, 3.31, 13.31], [-3.63, 5.12, 13.6], [-8.09, 0.83, 13.93], [-6.32, 2.16, 14.26], [-4.75, -1.64, 14.55], [-9.02, 2.57, 14.95], [-5.4, 4.25, 15.16], [-9.86, 0.38, 15.18], [-3.33, 4.61, 15.64], [-7.19, 0.74, 16.01], [-5.42, 2.11, 16.33], [-7.22, 3.46, 16.61], [-3.33, -0.35, 16.93], [-4.4, 3.86, 17.3], [-10.78, 0.15, 17.35], [-9.04, 1.62, 17.35], [-7.63, 0.13, 18.15], [-4.4, 1.42, 6.69], [-2.7, 2.55, 7.03], [-12.46, -1.73, 7.29], [-0.6, 0.14, 7.41], [-15.32, -1.29, 7.91], [-2.7, 0.49, 7.88], [-14.41, -3.46, 8.14], [-4.75, 0.72, 8.57], [-3.67, 2.61, 8.95], [-13.53, -1.69, 9.18], [-11.73, -0.38, 9.52], [-2.07, 1.41, 9.8], [-3.63, 0.01, 10.24], [-13.52, -3.89, 10.39], [-1.78, 3.43, 10.5], [-3.34, 2.02, 10.95], [-12.59, -1.77, 11.24], [-2.7, 5.17, 11.55], [-1.78, 0.89, 11.88], [-14.15, -2.91, 12.18], [-4.48, 1.3, 12.62], [-2.7, 3.01, 12.74], [-14.44, -0.89, 12.85], [-12.88, -2.29, 13.29], [-11.74, -0.48, 13.58], [-2.7, 0.84, 13.94], [-14.44, -3.43, 14.24], [-2.06, 4.0, 14.54], [-3.62, 2.58, 15.0], [-13.51, -1.31, 15.1], [-4.47, 0.38, 15.25], [-11.44, -0.97, 15.62], [-1.77, 0.78, 15.99], [-13.53, -3.44, 16.27], [-1.79, 3.54, 16.59], [-14.12, -0.28, 16.92], [-12.55, -1.71, 17.22], [-5.47, -0.1, 17.41], [-3.62, 1.66, 17.57], [-2.01, 0.3, 18.07], [-12.51, -4.19, 6.69], [-10.8, -3.06, 7.03], [-7.05, -1.73, 7.29], [-11.41, 0.14, 7.41], [-9.91, -1.29, 7.91], [-13.51, 0.49, 7.88], [-9.01, -3.46, 8.14], [-12.86, -4.89, 8.57], [-11.77, -3.0, 8.95], [-8.13, -1.69, 9.18], [-6.32, -0.38, 9.52], [-10.18, -4.21, 9.8], [-14.43, 0.01, 10.24], [-10.82, 1.72, 10.39], [-9.89, -2.18, 10.5], [-11.45, -3.59, 10.95], [-7.18, -1.77, 11.24], [-10.8, -0.44, 11.55], [-12.58, 0.89, 11.88], [-8.74, -2.91, 12.18], [-12.58, -4.31, 12.62], [-10.81, -2.6, 12.74], [-9.03, -0.89, 12.84], [-7.47, -2.3, 13.29], [-6.32, -0.49, 13.6], [-13.51, 0.84, 13.93], [-9.05, -3.43, 14.21], [-10.18, -1.61, 14.51], [-11.74, -3.01, 14.94], [-8.11, -1.33, 15.09], [-12.59, -5.2, 15.22], [-6.04, -1.03, 15.62], [-12.59, 0.81, 15.99], [-10.85, 2.14, 16.21], [-9.93, -2.15, 16.51], [-8.78, -0.43, 16.94], [-7.15, -1.81, 17.24], [-16.14, -0.06, 17.43], [-11.69, -3.75, 17.38], [-9.14, -3.59, 17.8], [-9.21, 0.52, 31.71], [-7.13, -0.58, 31.5], [-6.89, -2.8, 30.77], [-7.39, 1.68, 30.41], [-9.27, 0.52, 29.54], [-7.01, -0.63, 29.2], [-9.05, 2.49, 28.37], [-6.77, 1.33, 28.05], [-8.63, 0.17, 27.32], [-6.47, -0.95, 26.77], [-8.91, 2.43, 26.11], [-6.89, 1.38, 25.73], [-9.17, 0.49, 24.9], [-7.15, -0.57, 24.52], [-6.9, -2.81, 23.87], [-7.42, 1.71, 23.3], [-9.29, 0.6, 22.57], [-7.08, -0.61, 22.21], [-9.19, 2.6, 21.41], [-6.8, 1.32, 21.07], [-8.73, 0.57, 20.02], [-6.62, -0.67, 19.72], [-8.63, 2.88, 19.19], [-6.61, 1.94, 18.39], [-4.89, -1.72, 31.71], [-5.51, 2.78, 31.5], [-5.26, 0.56, 30.77], [-3.07, -0.57, 30.41], [-4.94, -1.73, 29.54], [-5.39, 2.74, 29.2], [-4.73, 0.24, 28.37], [-2.45, -0.91, 28.05], [-7.01, 3.54, 27.32], [-4.85, 2.42, 26.77], [-4.59, 0.19, 26.11], [-2.57, -0.87, 25.73], [-4.85, -1.75, 24.9], [-5.53, 2.8, 24.52], [-5.27, 0.58, 23.89], [-3.12, -0.58, 23.34], [-5.1, -1.68, 22.72], [-5.3, 2.67, 22.24], [-4.71, 0.21, 21.53], [-2.53, -0.89, 21.14], [-7.06, 3.47, 20.63], [-4.69, 3.01, 19.7], [-4.88, 0.84, 19.46], [-3.46, -0.82, 18.86], [-3.26, 1.65, 31.71], [-1.19, 0.54, 31.5], [-3.64, 3.93, 30.77], [-1.45, 2.8, 30.41], [-3.32, 1.64, 29.54], [-1.07, 0.49, 29.2], [-3.11, 3.61, 28.37], [-14.34, -3.16, 28.05], [-2.68, 1.29, 27.32], [-0.53, 0.17, 26.77], [-2.96, 3.55, 26.11], [-14.46, -3.11, 25.73], [-3.22, 1.61, 24.9], [-1.21, 0.56, 24.52], [-3.64, 3.95, 23.85], [-1.47, 2.84, 23.32], [-3.28, 1.63, 22.6], [-1.13, 0.53, 22.19], [-3.04, 3.59, 21.44], [-14.45, -3.12, 21.03], [-2.74, 1.34, 20.16], [-0.87, -0.21, 19.7], [-2.52, 3.48, 19.0], [-14.43, -3.61, 18.24], [-15.15, -0.6, 31.71], [-13.08, -1.71, 31.5], [-12.83, -3.93, 30.77], [-13.34, 0.55, 30.41], [-15.21, -0.61, 29.54], [-12.96, -1.75, 29.2], [-12.29, -4.24, 28.37], [-12.72, 0.21, 28.05], [-14.57, -0.95, 27.32], [-12.42, -2.07, 26.77], [-12.15, -4.3, 26.11], [-12.83, 0.25, 25.73], [-15.11, -0.63, 24.9], [-13.09, -1.69, 24.52], [-12.84, -3.91, 23.91], [-13.36, 0.58, 23.26], [-15.31, -0.53, 22.67], [-12.93, -1.72, 22.19], [-12.38, -4.15, 21.55], [-12.65, 0.23, 20.95], [-14.64, -0.82, 20.47], [-12.83, -2.34, 19.66], [-12.46, -4.53, 19.41], [-12.99, 0.29, 18.65], [-10.83, -2.84, 31.71], [-11.46, 1.66, 31.5], [-11.21, -0.56, 30.77], [-9.01, -1.69, 30.41], [-10.89, -2.85, 29.54], [-11.34, 1.61, 29.2], [-10.67, -0.88, 28.37], [-8.4, -2.03, 28.05], [-10.25, -3.19, 27.32], [-10.8, 1.29, 26.77], [-10.53, -0.93, 26.11], [-8.51, -1.99, 25.73], [-10.79, -2.88, 24.9], [-11.47, 1.68, 24.52], [-11.21, -0.54, 23.83], [-9.04, -1.65, 23.29], [-10.89, -2.8, 22.6], [-11.35, 1.64, 22.15], [-10.58, -0.84, 21.4], [-8.48, -1.95, 20.96], [-10.44, -3.15, 20.21], [-10.87, 1.64, 19.52], [-11.11, -1.06, 19.24], [-8.97, -1.54, 18.78]], "relaxed_positions_A": [[-9.81, 1.42, 6.69], [-8.1, 2.55, 7.03], [-4.35, 3.88, 7.29], [-6.01, 0.14, 7.41], [-4.51, -1.29, 7.91], [-8.1, 0.49, 7.88], [-6.3, 2.15, 8.14], [-10.16, 0.72, 8.57], [-9.07, 2.61, 8.95], [-5.43, 3.93, 9.18], [-0.92, -0.38, 9.52], [-7.48, 1.41, 9.8], [-9.03, 0.01, 10.24], [-5.41, 1.72, 10.39], [-7.19, 3.43, 10.5], [-8.75, 2.02, 10.95], [-4.48, 3.84, 11.24], [-5.4, -0.44, 11.55], [-7.18, 0.89, 11.88], [-6.04, 2.7, 12.18], [-9.88, 1.3, 12.62], [-8.11, 3.01, 12.74], [-3.62, -0.89, 12.88], [-4.77, 3.31, 13.31], [-3.63, 5.12, 13.6], [-8.08, 0.84, 13.93], [-6.32, 2.17, 14.26], [-4.75, -1.63, 14.56], [-9.03, 2.58, 14.95], [-5.4, 4.27, 15.16], [-9.86, 0.39, 15.19], [-3.33, 4.63, 15.66], [-7.19, 0.76, 16.04], [-5.41, 2.12, 16.34], [-7.19, 3.48, 16.6], [-3.33, -0.34, 16.97], [-4.41, 3.89, 17.31], [-10.76, 0.16, 17.39], [-9.01, 1.63, 17.34], [-7.63, 0.14, 18.22], [-4.4, 1.42, 6.69], [-2.7, 2.55, 7.03], [-12.46, -1.73, 7.29], [-0.6, 0.14, 7.41], [-15.32, -1.29, 7.91], [-2.7, 0.49, 7.88], [-14.41, -3.46, 8.14], [-4.75, 0.72, 8.57], [-3.67, 2.61, 8.95], [-13.53, -1.69, 9.18], [-11.73, -0.38, 9.52], [-2.07, 1.41, 9.8], [-3.63, 0.01, 10.24], [-13.52, -3.89, 10.39], [-1.78, 3.43, 10.5], [-3.34, 2.02, 10.95], [-12.59, -1.77, 11.24], [-2.7, 5.17, 11.55], [-1.78, 0.89, 11.88], [-14.15, -2.91, 12.18], [-4.48, 1.3, 12.62], [-2.7, 3.01, 12.74], [-14.43, -0.89, 12.86], [-12.88, -2.29, 13.3], [-11.73, -0.48, 13.6], [-2.69, 0.85, 13.94], [-14.44, -3.41, 14.25], [-2.06, 4.0, 14.55], [-3.62, 2.59, 15.01], [-13.51, -1.28, 15.12], [-4.45, 0.39, 15.25], [-11.43, -0.96, 15.66], [-1.77, 0.8, 16.02], [-13.54, -3.43, 16.29], [-1.78, 3.56, 16.59], [-14.14, -0.28, 17.0], [-12.58, -1.69, 17.24], [-5.47, -0.07, 17.44], [-3.62, 1.68, 17.57], [-2.01, 0.33, 18.13], [-12.51, -4.19, 6.69], [-10.8, -3.06, 7.03], [-7.05, -1.73, 7.29], [-11.41, 0.14, 7.41], [-9.91, -1.29, 7.91], [-13.51, 0.49, 7.88], [-9.01, -3.46, 8.14], [-12.86, -4.89, 8.57], [-11.77, -3.0, 8.95], [-8.13, -1.69, 9.18], [-6.32, -0.38, 9.52], [-10.18, -4.21, 9.8], [-14.43, 0.01, 10.24], [-10.82, 1.72, 10.39], [-9.89, -2.18, 10.5], [-11.45, -3.59, 10.95], [-7.18, -1.77, 11.24], [-10.8, -0.44, 11.55], [-12.58, 0.89, 11.88], [-8.74, -2.91, 12.18], [-12.58, -4.31, 12.62], [-10.81, -2.6, 12.74], [-9.03, -0.89, 12.86], [-7.47, -2.29, 13.29], [-6.32, -0.5, 13.61], [-13.51, 0.86, 13.93], [-9.04, -3.42, 14.23], [-10.17, -1.61, 14.53], [-11.74, -2.99, 14.95], [-8.1, -1.32, 15.12], [-12.58, -5.19, 15.22], [-6.02, -1.02, 15.65], [-12.6, 0.83, 16.01], [-10.85, 2.16, 16.25], [-9.91, -2.14, 16.55], [-8.77, -0.43, 17.0], [-7.12, -1.77, 17.27], [-16.16, -0.01, 17.45], [-11.71, -3.77, 17.37], [-9.19, -3.58, 17.87], [-9.24, 0.54, 31.75], [-7.16, -0.57, 31.54], [-6.92, -2.79, 30.81], [-7.42, 1.69, 30.46], [-9.3, 0.53, 29.58], [-7.05, -0.62, 29.25], [-9.08, 2.5, 28.42], [-6.81, 1.35, 28.09], [-8.66, 0.19, 27.36], [-6.51, -0.94, 26.81], [-8.94, 2.45, 26.15], [-6.92, 1.39, 25.78], [-9.2, 0.5, 24.95], [-7.18, -0.55, 24.57], [-6.94, -2.79, 23.94], [-7.46, 1.76, 23.3], [-9.34, 0.62, 22.62], [-7.14, -0.55, 22.22], [-9.2, 2.61, 21.45], [-6.8, 1.36, 21.07], [-8.72, 0.54, 20.11], [-6.59, -0.67, 19.75], [-8.62, 2.87, 19.21], [-6.61, 1.96, 18.43], [-4.92, -1.71, 31.75], [-5.54, 2.8, 31.54], [-5.3, 0.58, 30.81], [-3.1, -0.55, 30.46], [-4.98, -1.71, 29.58], [-5.42, 2.75, 29.25], [-4.76, 0.26, 28.42], [-2.48, -0.9, 28.09], [-7.04, 3.55, 27.36], [-4.88, 2.43, 26.81], [-4.62, 0.2, 26.15], [-2.6, -0.85, 25.78], [-4.88, -1.74, 24.95], [-5.56, 2.82, 24.57], [-5.31, 0.59, 23.94], [-3.15, -0.58, 23.35], [-5.2, -1.62, 22.77], [-5.31, 2.68, 22.28], [-4.73, 0.25, 21.56], [-2.51, -0.88, 21.16], [-7.09, 3.53, 20.69], [-4.68, 3.05, 19.68], [-4.88, 0.87, 19.49], [-3.47, -0.8, 18.9], [-3.3, 1.66, 31.75], [-1.22, 0.55, 31.54], [-3.68, 3.94, 30.81], [-1.48, 2.81, 30.46], [-3.35, 1.65, 29.58], [-1.1, 0.5, 29.25], [-3.14, 3.63, 28.42], [-14.37, -3.14, 28.09], [-2.72, 1.31, 27.36], [-0.56, 0.19, 26.81], [-3.0, 3.57, 26.15], [-14.49, -3.1, 25.78], [-3.26, 1.63, 24.95], [-1.24, 0.57, 24.57], [-3.67, 3.96, 23.91], [-1.48, 2.87, 23.33], [-3.31, 1.66, 22.65], [-1.14, 0.55, 22.24], [-3.04, 3.6, 21.46], [-14.44, -3.13, 21.03], [-2.73, 1.35, 20.19], [-0.83, -0.18, 19.73], [-2.51, 3.51, 19.01], [-14.43, -3.58, 18.3], [-15.19, -0.59, 31.75], [-13.11, -1.69, 31.54], [-12.86, -3.91, 30.81], [-13.37, 0.57, 30.46], [-15.24, -0.59, 29.58], [-12.99, -1.74, 29.25], [-12.32, -4.23, 28.42], [-12.75, 0.23, 28.09], [-14.61, -0.94, 27.36], [-12.45, -2.06, 26.81], [-12.18, -4.29, 26.15], [-12.87, 0.27, 25.78], [-15.15, -0.62, 24.95], [-13.13, -1.67, 24.57], [-12.87, -3.9, 23.95], [-13.39, 0.59, 23.28], [-15.35, -0.52, 22.71], [-12.94, -1.71, 22.24], [-12.4, -4.14, 21.58], [-12.64, 0.22, 20.98], [-14.63, -0.82, 20.52], [-12.82, -2.31, 19.67], [-12.41, -4.52, 19.42], [-12.95, 0.32, 18.7], [-10.86, -2.83, 31.75], [-11.49, 1.67, 31.54], [-11.24, -0.54, 30.81], [-9.05, -1.68, 30.46], [-10.92, -2.84, 29.58], [-11.37, 1.63, 29.25], [-10.7, -0.86, 28.42], [-8.43, -2.02, 28.09], [-10.28, -3.18, 27.36], [-10.83, 1.31, 26.81], [-10.56, -0.92, 26.15], [-8.54, -1.98, 25.78], [-10.82, -2.86, 24.95], [-11.51, 1.69, 24.57], [-11.24, -0.53, 23.9], [-9.08, -1.64, 23.31], [-10.93, -2.79, 22.64], [-11.38, 1.65, 22.19], [-10.6, -0.84, 21.44], [-8.48, -1.95, 20.99], [-10.44, -3.16, 20.27], [-10.82, 1.66, 19.53], [-11.1, -1.06, 19.25], [-8.97, -1.53, 18.82]], "largest_force_eV_per_A": 0.021}, "notes_on_the_results": {"warnings": ["The joined cell has rearranged, moving an atom of B in Cr₅B₃ by 2.0 Å, and another search could end elsewhere.", "The crystals have begun to react or mix, and the values include that. These atoms have lost at least half of their shortest bonds to their own crystal, and are bonded to the other: 1 B of Cr₅B₃ (from B to Ni).", "Alone, the slab of Cr₅B₃ has rearranged, moving an atom of B by 2.3 Å, much as in the joined cell. Its bare levels are that slab's, and the work is measured against it."]}, "run_times": ["structure search with the learned potential PET-MAD and D3 (240 atoms): 1,123 s on 16 vCPUs (AMD EPYC).", "r²SCAN+rVV10 relaxation of a slab in our DFT code, 7 runs (120 to 240 atoms): 317 to 1,832 s each on 16 vCPUs (Intel Xeon).", "r²SCAN+rVV10 single point of a slab in our DFT code, 7 runs (120 to 240 atoms): 194 to 719 s each on 16 vCPUs (Intel Xeon)."]}